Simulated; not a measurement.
{"formula": "Tl2CuSnBr5", "space_group": "Cmc2_1", "property": "Mössbauer parameters", "of": {"nucleus": "119Sn"}, "method": {"name": "r²SCAN+rVV10", "program": "dft", "known_error": "In our tests its isomer shifts missed 27 measured ones by 0.12 mm/s on average, and its splittings were typically a quarter off, and too large for tin(II)."}, "notes": ["The parameters are for atoms at rest. Velocities are for the γ ray of 23.87 keV. The splitting has the sign of eQVzz, for the excited level's tabulated quadrupole moment Q of −132 mb (Stone, IAEA, INDC(NDS)-0833, 2021).", "The isomer shift is against CaSnO₃ or SnO₂, from the density at the nucleus by a straight line that is fitted to the measured shifts of 27 sites. How well it ranks similar crystals hasn't been tested.", "Spin–orbit coupling is left out, which can move the gradients at and beside Tl and Sn. In our tests it moved some heavy elements' by next to nothing, and Bi's in Bi₂Se₃ by over half.", "The remaining notes are on the crystal's structure and ground state.", "r²SCAN binds monovalent Cu in halides too weakly against divalent Cu and the metal, by 0.3 to 0.5 eV for each Cu atom in our tests against measurement. So it makes the real CuCl, CuBr and CuI unstable, and halides with less Cu too stable.", "r²SCAN+rVV10 puts Cu's and Ag's filled d levels too high, so such a compound's gap is typically 1 to 2 eV too narrow, and can close."], "caution": "The crystal's structure or ground state is in some doubt; see the notes after the results.", "values": {"sites": {"Sn": {"isomer_shift_mm_per_s": 4.06, "quadrupole_splitting_mm_per_s": 0.55, "Vzz_1e21_V_per_m2": -6.58, "asymmetry": 0.18, "Vzz_axis": "along b (towards a neighbouring Br)"}}}, "structure": {"cell": {"a": 4.252, "b": 18.825, "c": 13.513}, "sites": [["Tl", "4a", 0, 0.1048, 0], ["Tl", "4a", 0, 0.1266, 0.3504], ["Cu", "4a", 0, 0.4601, 0.2822], ["Sn", "4a", 0, 0.1837, 0.6492], ["Br", "4a", 0, 0.0097, 0.6981], ["Br", "4a", 0, 0.2861, 0.0031], ["Br", "4a", 0, 0.3263, 0.3075], ["Br", "4a", 0, 0.3287, 0.6753], ["Br", "4a", 0, 0.4853, 0.9462]], "relaxed_in": "r²SCAN+rVV10", "starting_structure": "a calculated one from the Alexandria database"}, "ground_state": {"method": "r²SCAN+rVV10", "program": "dft", "energy_above_hull_meV_per_atom": 29, "magnetic_order": "none"}, "notes_on_the_results": {"notes": ["By Löwdin's projections, Sn's valence shell holds 1.94 s and 1.47 p electrons, of which the p orbital along the axis of Vzz holds 0.53 electrons, and the two across it 0.47 each on average. These counts move charge from anions to cations, so they compare only between sites with like neighbours, and to about 0.03 electron. In our tests an imbalance of under 0.2 electron followed the gradient poorly. In a few test crystals an s electron was worth about +3.6 mm/s of shift, and a p electron −0.4.", "The remaining notes are on the crystal's structure and ground state.", "The crystal's relaxation moved far from the starting structure."]}, "run_times": {"this_property": ["r²SCAN+rVV10 single point with electric field gradients (18 atoms, 80 k-points): 34 s on 16 vCPUs (Intel Xeon).", "r²SCAN+rVV10 single point (18 atoms, 80 k-points): 55 s on 16 vCPUs (Intel Xeon).", "Together these used 24 vCPU-minutes."]}}